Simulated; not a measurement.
{"formula": "ErH3", "space_group": "P-3c1", "property": "Seebeck coefficient against doping and temperature", "of": {"carriers": "holes"}, "method": {"name": "Boltzmann equation at a constant relaxation time, on r²SCAN's bands with spin–orbit coupling", "program": "VASP 6.6.1 and BoltzTraP2 26.3.1", "known_error": "In our tests on six undoped semimetals at 300 K, it had the wrong sign in four, and missed the measured coefficients by 9 to 177 μV/K. In later tests with our DFT code on ScAs and WSi₂, whose bands overlap by over 1 eV, it had the right signs, and missed their small coefficients by up to 7 μV/K. In our tests on 18 doped crystals with gaps under 1 eV in r²SCAN, it missed 76 measured coefficients by 24 μV/K in the median, and nine in ten by under 100."}, "notes": ["The bands are VASP's, with its own PAW files, since our DFT code can't give spin–orbit coupling with the PAW files that we made to hold 4f in the core. So their gap without the coupling can differ from the ground state's.", "BoltzTraP2 interpolated the bands from 148 k-points that symmetry leaves distinct, and misses further points near the edges by about 6 meV.", "The undoped values hang on the gap, and the coefficient above all on the assumption that electrons and holes have the same relaxation time.", "Each mass is that of one parabolic band with as many holes and the same conductivity or Seebeck coefficient. Those are of the holes alone, and count the undoped crystal's own among them.", "The values without an axis are for grains of all orientations side by side.", "While one sign of carrier conducts, the coefficient depends on how the relaxation time changes with energy, and not on its length. The second set of values has scattering in proportion to the density of states, which in doped crystals missed measurements by more, nearly always falling short, and sometimes had the wrong sign.", "Doping only moves the Fermi level in the static crystal's bands, which is crude at 10²¹ per cm³. Phonon drag and polarons are left out, and whether the crystal can be so doped or so heated isn't calculated.", "The remaining notes are on the crystal's structure and ground state.", "Er is calculated as trivalent, with its 4f electrons held in the core, so their moment and levels are left out. Its PAW file is pslibrary's, regenerated with an added f projector that was set by agreement with VASP."], "caution": "Some of these results are doubtful; see the notes after them.", "values": {"net_doping_per_cm3": [1e+18, 1e+19, 1e+20, 1e+21], "seebeck_coefficient_microvolt_per_K": {"300 K": [9, 29, 48, null], "600 K": [10, 26, 80, null], "900 K": [11, 23, 89, null]}, "seebeck_coefficient_with_scattering_by_density_of_states_microvolt_per_K": {"300 K": [31, 50, 31, null], "600 K": [32, 43, 56, null], "900 K": [31, 38, 63, null]}, "seebeck_coefficient_by_axis_microvolt_per_K": {"a": {"300 K": [3, 24, 48, null], "600 K": [4, 19, 79, null], "900 K": [5, 17, 88, null]}, "c": {"300 K": [19, 38, 47, null], "600 K": [24, 38, 80, null], "900 K": [25, 37, 91, null]}}, "conductivity_over_relaxation_time_1e18_per_ohm_m_s": {"300 K": [2.7, 2.8, 7.9, null], "600 K": [4.3, 4.4, 8.2, null], "900 K": [6.2, 6.2, 9.2, null]}, "conductivity_over_relaxation_time_by_axis_1e18_per_ohm_m_s": {"a": {"300 K": [2.7, 2.8, 7.6, null], "600 K": [4.3, 4.3, 8.0, null], "900 K": [6.2, 6.2, 8.9, null]}, "c": {"300 K": [2.7, 2.9, 8.4, null], "600 K": [4.3, 4.5, 8.7, null], "900 K": [6.2, 6.3, 9.6, null]}}, "undoped_seebeck_coefficient_microvolt_per_K": {"300 K": 6, "600 K": 9, "900 K": 10}, "undoped_seebeck_coefficient_with_scattering_by_density_of_states_microvolt_per_K": {"300 K": 29, "600 K": 31, "900 K": 30}, "undoped_seebeck_coefficient_by_axis_microvolt_per_K": {"a": {"300 K": 1, "600 K": 2, "900 K": 3}, "c": {"300 K": 16, "600 K": 22, "900 K": 24}}, "undoped_conductivity_over_relaxation_time_1e18_per_ohm_m_s": {"300 K": 2.7, "600 K": 4.3, "900 K": 6.2}, "undoped_conductivity_over_relaxation_time_by_axis_1e18_per_ohm_m_s": {"a": {"300 K": 2.7, "600 K": 4.3, "900 K": 6.2}, "c": {"300 K": 2.7, "600 K": 4.3, "900 K": 6.1}}, "undoped_carriers_of_each_sign_per_cm3": {"300 K": 1.3e+19, "600 K": 2.7e+19, "900 K": 4.2e+19}, "fermi_level_below_the_valence_band_top_eV": {"300 K": [0.0, 0.01, 0.15, null], "600 K": [0.01, 0.02, 0.15, null], "900 K": [0.01, 0.02, 0.14, null]}, "conductivity_mass_in_electron_masses": {"300 K": [0.27, 0.27, 0.36, null], "600 K": [0.32, 0.33, 0.36, null], "900 K": [0.35, 0.35, 0.37, null]}, "seebeck_mass_in_electron_masses": {"300 K": [0.4, 0.38, 0.35, null], "600 K": [0.36, 0.35, 0.35, null], "900 K": [0.35, 0.35, 0.36, null]}, "highest_power_factor_over_relaxation_time_1e10_W_per_m_K2_s": {"300 K": 1.8, "600 K": 5.7, "900 K": 11}, "doping_at_that_power_factor_per_cm3": {"300 K": 9e+19, "600 K": 2e+20, "900 K": 3e+20}, "seebeck_coefficient_at_that_power_factor_microvolt_per_K": {"300 K": 50, "600 K": 69, "900 K": 76}, "gap_of_these_bands_eV": 0.0}, "structure": {"cell": {"a": 6.219, "c": 6.497}, "sites": [["Er", "6f", 0.3375, 0, 0.25], ["H", "2a", 0, 0, 0.25], ["H", "4d", "1/3", "2/3", 0.1876], ["H", "12g", 0.0321, 0.3529, 0.9095]], "relaxed_in": "r²SCAN", "starting_structure": "a calculated one from the Materials Project"}, "ground_state": {"method": "r²SCAN", "program": "our DFT code", "energy_above_hull_meV_per_atom": 0, "magnetic_order_without_4f_moments": "none"}, "notes_on_the_results": {"notes": ["The undoped crystal's own electrons and holes change the coefficient by 10 μV/K or more up to 10¹⁹ per cm³ at 300 K, up to 10²⁰ at 600 K and up to 10²⁰ at 900 K, and the second set's often at heavier doping and lower temperature too. Those values hang on the gap, and on giving electrons and holes the same relaxation time. r²SCAN can close a real gap. In our DFT code and without spin–orbit coupling, HSE06 gives these bands a gap of 0.15 eV.", "The bands have next to no gap or overlap, against a gap or overlap of under 0.05 eV without spin–orbit coupling. A narrow gap or an overlap can change much with the method, and these results with it. The 4f electrons of Er are held in the core. That leaves out their moments, which would scatter the carriers, and their levels, which may lie in the gap and trap them.", "Within 0.3 eV of their top, the valence bands have maxima at a point near k = (0, 0.06, 0.03) (one valley). Here k is in the reciprocal axes of the conventional cell. Valleys with a barrier of under 15 meV between them count as one.", "If the real crystal has a gap, even HSE06 may leave it too narrow or closed, since the structure was relaxed without one, which can move the bonds that set it.", "A null Seebeck coefficient at one doping is where the Fermi level would lie over 0.5 eV beyond the gap, which wasn't calculated.", "The highest power factor is sought among the dopings of 10¹⁷ to 10²¹ per cm³ that give the coefficient the carriers' own sign, and leave the Fermi level within 0.5 eV of the gap. At 300, 600 and 900 K its coefficient is under 100 μV/K in size, so the carriers' own conduction of heat would leave a poor thermoelectric.", "The remaining notes are on the crystal's structure and ground state.", "The ground state's bands, in r²SCAN, touch or overlap only slightly, and that functional can close a real gap."]}, "run_times": {"this_property": ["VASP, r²SCAN single point, 2 runs (24 atoms): 63 s (3×3×3 k-mesh, light settings) and 3.0 min (5×5×5 k-mesh) on 4 vCPUs (AMD EPYC).", "VASP, r²SCAN single point with band energies (24 atoms, 5×5×5 k-mesh, bands at 377 k-points): 10 min on 16 vCPUs (AMD EPYC).", "VASP, r²SCAN+SOC single point with band energies, 4 runs (24 atoms, 5×5×5 k-mesh): from 8.6 min (bands at 27 k-points) to 18 min (bands at 51 k-points) on 16 vCPUs (AMD EPYC), summing to 53 min.", "BoltzTraP2, band interpolation and Boltzmann transport (24 atoms, 4 bands, 148 irreducible k-points): 7 s on 4 vCPUs (AMD EPYC).", "BoltzTraP2, band interpolation and search for valleys (24 atoms, 4 bands, 148 irreducible k-points): 6 s on 4 vCPUs (AMD EPYC).", "Together these used 17 vCPU-hours."]}}